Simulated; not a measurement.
{"formula": "RbW2MoO8", "space_group": "P-3m1", "property": "relaxed structure and formation energy", "method": {"name": "r²SCAN+U (U = 3 eV on W and 2.7 eV on Mo)", "program": "dft", "known_error": "On oxides and halides with a U in our tests, it missed measured formation enthalpies by 0.03 eV per atom and volumes by 1% on average. Its competing phases and elements may have used any of our builds. Put on one zero, their energies agreed within 0.13 meV per atom in nine of ten, but about one magnetic run in fifty ended in another state."}, "notes": ["A learned potential took the relaxation's first steps, and DFT finished it. No distortion of lower symmetry was looked for, except any that an order of spins or orbitals brings, so the crystal may be unstable against one.", "The values with spin–orbit coupling rest on a further run, with no atom moved and the spins started along c. All the others leave it out.", "The hull is built from a list of measured and predicted phases of these elements, in the same method. Most of those were relaxed by a learned potential and then loosely by DFT, which in a few left the potential's cell as it was.", "The energies of the metals with a U, and of O₂, F₂ and Cl₂, each have a shift that is fitted to measured formation enthalpies.", "A label such as O1 counts that element's sites, in the structure's order.", "The formation energy is relative to bcc Rb, W's fitted energy, Mo's fitted energy and O₂'s fitted energy.", "Our list of phases has no other structure of this formula, so none was compared.", "Its gap is called direct or indirect in the zone of the magnetic cell, which is twice as large as the crystal's primitive cell and folds its bands.", "The formation energy isn't corrected for spin–orbit coupling.", "The gap in r²SCAN+U may be too narrow, but a U on Mo or W can also open a gap in a crystal that is really a metal.", "r²SCAN+U can choose the wrong magnetic order, or give one to a crystal that really has none."], "structure": {"cell": {"a": 5.846, "c": 7.503}, "sites": [["Rb", "1a", 0, 0, 0], ["W", "2d", "1/3", "2/3", 0.2582], ["Mo", "1b", 0, 0, 0.5], ["O", "2d", "1/3", "2/3", 0.0261], ["O", "6i", 0.1657, 0.8343, 0.3335]], "relaxed_in": "r²SCAN+U (U = 3 eV on W and 2.7 eV on Mo)", "before_relaxation": {"source": "a calculated one from the Alexandria database", "space_group": "P-3m1", "cell": {"a": 5.966, "c": 7.783}, "sites": [["Rb", "1a", 0, 0, 0], ["W", "2d", "1/3", "2/3", 0.2643], ["Mo", "1b", 0, 0, 0.5], ["O", "2d", "1/3", "2/3", 0.036], ["O", "6i", 0.1652, 0.8348, 0.3366]]}}, "values": {"formation_energy_eV_per_atom": -2.201, "energy_above_hull_meV_per_atom": 19, "band_gap_eV": 3.07, "gap_is_direct": false, "least_direct_gap_eV": 3.25, "density_g_per_cm3": 5.06, "volume_Å3_per_atom": 18.51, "magnetic_order": "antiferromagnetic", "kind_of_order_is_decided_in_this_method": true, "net_moment_μB_per_formula_unit": 0.0, "band_gap_with_spin_orbit_eV": 3.02, "dimensions_of_bonding": 3, "is_polar": false, "nearest_neighbours_Å": {"W–O": 1.74, "Mo–O": 2.09, "Rb–O": 3.01}, "neighbours": {"Rb": "12 O (6 at 3.01 and 6 at 3.38 Å)", "W": "4 O (1 at 1.74 and 3 at 1.79 Å) [WO₄ tetrahedron]", "Mo": "6 O at 2.09 Å [MoO₆ octahedron]", "O1": "1 W at 1.74 Å and 3 Rb at 3.38 Å", "O2": "1 W at 1.79 Å, 1 Mo at 2.09 Å (W–O–Mo 162°) and 1 Rb at 3.01 Å"}, "shortest_distances_of_other_pairs_Å": {"Rb–Mo": 3.75, "W–Mo": 3.83, "Rb–W": 3.89}, "lowest_mixture_of_other_formulas": [{"formula": "RbW3O9", "space_group": "P6_3/mcm", "share_of_atoms": 0.361, "formation_energy_eV_per_atom": -2.269}, {"formula": "Rb2W2O7", "space_group": "P2_1/c", "share_of_atoms": 0.306, "formation_energy_eV_per_atom": -2.314, "structure_is_from": "the Materials Project"}, {"formula": "MoO2", "space_group": "P4_2/mnm", "share_of_atoms": 0.167, "formation_energy_eV_per_atom": -2.052, "structure_is_from": "the Materials Project"}, {"formula": "WMoO4", "space_group": "Cmmm", "share_of_atoms": 0.167, "formation_energy_eV_per_atom": -2.111, "structure_is_by_analogy": true}], "energy_above_that_mixture_meV_per_atom": 19}, "notes_on_the_results": {"notes": ["Through its 4 O, W shares corners with 3 Mo. Through its 6 O, Mo shares corners with 6 W. That count leaves out Rb.", "Occupations of the d shells' natural orbitals, out of 1 for each spin, with U = 2.7 eV on Mo and 3 eV on W: W, majority 0.39 × 2, 0.38, 0.37, 0.35 and minority 0.39, 0.38, 0.37, 0.36, 0.34; Mo, majority 0.96 × 2, 0.95, 0.27 × 2 and minority 0.24 × 2, 0.10 × 2, 0.09."]}, "run_times": {"relaxation_and_ground_state": ["The learned potential PET-MAD, first guess at the structure, which DFT may not use (12 atoms): 10 s on 4 vCPUs (Intel Xeon).", "r²SCAN+U single point, 6 runs (spin-polarised): from 12 s (12 atoms, 36 k-points, light settings) to 36 s (24 atoms, 24 k-points, light settings) on 4 vCPUs (Intel Xeon), summing to 2.4 min.", "r²SCAN+U single point, 3 runs (spin-polarised): from 11 s (12 atoms, 288 k-points) to 26 s (24 atoms, 144 k-points) on 16 vCPUs (Intel Xeon), summing to 50 s.", "r²SCAN+U relaxation (12 atoms, 48 k-points, spin-polarised, 8 steps): 36 s on 4 vCPUs (Intel Xeon).", "r²SCAN+U single point (12 atoms, 36 k-points, light settings): 9 s on 4 vCPUs (Intel Xeon).", "r²SCAN+U single point with band energies, 3 runs (24 atoms, spin-polarised): from 10 s (16 k-points, bands at 11 k-points) to 59 s (144 k-points, bands at 75 k-points) on 16 vCPUs (Intel Xeon), summing to 2.1 min.", "r²SCAN+U+SOC single point with band energies (24 atoms, 16 k-points, bands at 11 k-points): 48 s on 16 vCPUs (Intel Xeon).", "Together these used 73 vCPU-minutes."]}}